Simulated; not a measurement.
{"formula": "BiInO4", "space_group": "P2/c", "property": "relaxed structure and formation energy", "method": {"name": "r²SCAN", "program": "dft", "known_error": "On oxides and halides in our tests, it missed measured formation enthalpies by 0.07 eV per atom and volumes by 1% on average. Its competing phases and elements may have used one too. Put on one zero, their energies agreed within 0.13 meV per atom in nine of ten, but about one magnetic run in fifty ended in another state."}, "notes": ["A learned potential took the relaxation's first steps, and DFT finished it. No distortion of lower symmetry was looked for, except any that an order of spins or orbitals brings, so the crystal may be unstable against one.", "The values with spin–orbit coupling rest on a further run, with no atom moved. All the others leave it out. In our tests on four compounds of Pb, formation energies lay 0.12 eV per atom below measured enthalpies on average without the coupling, and 0.03 below with it.", "The hull is built from a list of measured and predicted phases of these elements, in the same method. Most of those were relaxed by a learned potential and then loosely by DFT, which in a few left the potential's cell as it was.", "Without spin–orbit coupling, which lowers free atoms of Tl, Pb, Bi and Po, the cohesive energy is too high.", "A label such as O1 counts that element's sites, in the structure's order.", "The formation energy is relative to rhombohedral Bi, tetragonal In and O₂ molecules.", "The gap of an oxide of Zn, Cd, In or tetravalent Sn in r²SCAN is often half the real one."], "caution": "Some of these results are doubtful; see the notes after them.", "structure": {"cell": {"a": 4.947, "b": 5.876, "c": 5.395, "beta": 91.66}, "sites": [["Bi", "2e", 0, 0.1746, 0.25], ["In", "2f", 0.5, 0.6725, 0.25], ["O", "4g", 0.2277, 0.0991, 0.9301], ["O", "4g", 0.2663, 0.3965, 0.4183]], "relaxed_in": "r²SCAN", "before_relaxation": {"source": "a calculated one from the Open Quantum Materials Database", "space_group": "P2/c", "cell": {"a": 4.97, "b": 5.879, "c": 5.376, "beta": 91.27}, "sites": [["Bi", "2e", 0, 0.1801, 0.25], ["In", "2f", 0.5, 0.6777, 0.25], ["O", "4g", 0.2336, 0.0923, 0.9333], ["O", "4g", 0.2616, 0.4051, 0.4234]]}}, "values": {"formation_energy_eV_per_atom": -1.299, "energy_above_hull_meV_per_atom": 28, "cohesive_energy_eV_per_atom": 3.97, "band_gap_eV": 0.23, "gap_is_direct": false, "least_direct_gap_eV": 0.25, "density_g_per_cm3": 8.22, "volume_Å3_per_atom": 13.06, "magnetic_order": "none", "formation_energy_with_spin_orbit_eV_per_atom": -1.22, "band_gap_with_spin_orbit_eV": 0.26, "least_direct_gap_with_spin_orbit_eV": 0.28, "dimensions_of_bonding": 3, "is_polar": false, "nearest_neighbours_Å": {"Bi–O": 2.05, "In–O": 2.14}, "neighbours": {"Bi": "6 O (2 at 2.05, 2 at 2.13 and 2 at 2.18 Å) [BiO₆ octahedron, angles 76 to 101°]", "In": "6 O (2 at 2.14, 2 at 2.15 and 2 at 2.20 Å) [InO₆ octahedron, angles 78 to 103°]", "O1": "2 Bi at 2.13 and 2.18 Å and 1 In at 2.15 Å", "O2": "1 Bi at 2.05 Å and 2 In at 2.14 and 2.20 Å"}, "shortest_distances_of_other_pairs_Å": {"In–In": 3.37, "Bi–Bi": 3.39, "Bi–In": 3.72}, "lowest_mixture_of_other_formulas": [{"formula": "Bi3InO7", "space_group": "Ima2", "share_of_atoms": 0.611, "formation_energy_eV_per_atom": -1.325, "structure_is_from": "our own calculations"}, {"formula": "In2O3", "space_group": "Ia-3", "share_of_atoms": 0.278, "formation_energy_eV_per_atom": -1.851, "structure_is_from": "the Materials Project"}, {"formula": "O2", "space_group": "C2/m", "share_of_atoms": 0.111, "formation_energy_eV_per_atom": -0.028, "structure_is_from": "the Materials Project"}], "energy_above_that_mixture_meV_per_atom": 28}, "notes_on_the_results": {"notes": ["With a gap as narrow as this crystal's, r²SCAN can put the wrong valley lowest, as it does in Ge.", "Through its 6 O, Bi shares edges with 2 Bi, and corners with 8 In. Through its 6 O, In shares edges with 2 In, and corners with 8 Bi.", "Another structure of this formula, one from OQMD in space group Cmmm, lies 1 meV per atom below the crystal, which counts as a tie, and its volume is about 2% larger.", "No moments survive from a start with parallel spins.", "The band gap is indirect, from a point near k = (0.07, 0.5, 0.2) to Γ. The least direct gap lies at Γ. Here k is in the reciprocal axes of the conventional cell.", "Spin–orbit coupling changes the gap by at most a third, and on average narrows the direct gaps by under a third of the least one, so the bands are taken not to be inverted by it."]}, "run_times": {"relaxation_and_ground_state": ["The learned potential PET-MAD, first guess at the structure, which DFT may not use (12 atoms): 21 s on 4 vCPUs (Intel Xeon).", "r²SCAN single point, 5 runs (12 atoms): from 7 s (90 k-points, light settings) to 15 s (240 k-points) on 4 vCPUs (AMD EPYC), summing to 54 s.", "r²SCAN relaxation (12 atoms, 120 k-points, 5 steps): 9 s on 16 vCPUs (AMD EPYC).", "r²SCAN single point with band energies (12 atoms, 144 k-points, bands at 240 k-points): 9 s on 16 vCPUs (AMD EPYC).", "r²SCAN single point with band energies (12 atoms, 144 k-points, bands at 16 k-points): 13 s on 4 vCPUs (AMD EPYC).", "r²SCAN+SOC single point with band energies, 2 runs (12 atoms, 90 k-points): 7 s (bands at 13 k-points) and 7 s (with a search for the band edges over many further k-points) on 16 vCPUs (AMD EPYC).", "Together these used 14 vCPU-minutes."]}}